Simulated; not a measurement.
{"formula": "Ti3VN4", "space_group": "Pm-3m", "property": "lattice thermal conductivity", "of": {"temperature_K": 300}, "method": {"name": "the phonons' Boltzmann equation with three-phonon, four-phonon and isotope scattering but none by electrons or spins, and wave-like tunnelling between branches, on forces from r²SCAN", "program": "The DFT code, phono3py 4.13 and FourPhonon 1.3, with our own scripts for the force constants", "known_error": "In our test on six metals, against the lattice's part in published calculations that have the electrons' scattering, three came within 15% and three were about 2 to 4 times too high, and four carbides and nitrides that we checked for their high values were 4 to 9 times too high."}, "notes": ["The conductivity is the ordered model's. Scattering by disorder is left out, so the disordered alloy's may be several times lower, above all where it mixes unlike masses.", "The conductivity is a mean over directions, for the perfect lattice as it is at 0 K, whether or not that survives to this temperature.", "The force constants were fitted to the forces in 32 randomly displaced supercells, without the long-range forces of Born charges, which need a gap.", "The forces are those of the antiferromagnetic state that was calculated, at 0 K. Heat that the spins carry is left out, and so is their scattering of phonons. That scattering would lower the lattice's part, above all where the spins are disordered.", "In r²SCAN the crystal has no gap, or one of under 0.1 eV. Heat that electrons carry, which is most of a good metal's, is left out, and so is their scattering of phonons. In our test, InAs, InSb and black phosphorus, whose calculated gaps are under 0.1 eV, came within 13% of their measured conductivities. Cu, TiC and θ-TaN came within 15% of the lattice's part in published calculations that have that scattering, but W was 4 times as high. Al was about 2 to 3.5 times as high as published even without it. TiN, HfN, TaC and NbC, which were checked for their high values, were 4 to 9 times as high as published lattice parts.", "The strongest bonds set the cubic forces' share, which says little of a loosely held atom.", "The carriers' medians are weighted by the heat that each mode carries, and that of the free path needn't be the product of the other two. These medians follow whichever modes still carry the heat, so more scattering can raise them.", "Branches are counted from the lowest at each wavevector.", "The phonons' mesh has 1,331 wavevectors, and a listed mode's share of the heat is that of all its equivalent wavevectors together. The modes nearest Γ also stand for the longer waves that the mesh misses, so their shares, and those of the lowest frequencies, depend on the mesh. The four-phonon rates are sampled at random, so the lifetime and share of a mode that is scattered mostly that way can be far off.", "Tunnelling between branches is in the conductivity, and is left out of the shares of the heat and of the medians. Tunnelling isn't calculated again for any figure in grains, with one isotope or without four-phonon scattering.", "The grains' walls are taken to scatter every phonon.", "The heat capacity and the diffusivity too are the vibrations' alone.", "The supercells' electrons are smeared by 0.2 eV, which weakens any anomaly that comes from the Fermi surface.", "Wavevectors q are in the reciprocal axes of the conventional cell.", "The remaining notes are on the crystal's structure and ground state.", "r²SCAN can give a metal moments that are too large, or that the real one lacks, and can choose the wrong order."], "caution": "Some of these results are doubtful; see the notes after them.", "structure": {"cell": {"a": 4.22}, "sites": [["Ti", "3c", 0, 0.5, 0.5], ["V", "1a", 0, 0, 0], ["N", "1b", 0.5, 0.5, 0.5], ["N", "3d", 0.5, 0, 0]], "relaxed_in": "r²SCAN", "starting_structure": "an ordered model of a disordered alloy, made by putting other elements into a structure from the Materials Project or the Crystallography Open Database and relaxing it with the learned potential PET-OMat"}, "values": {"conductivity_W_per_m_K": 56, "isotopically_pure_conductivity_W_per_m_K": 62, "conductivity_in_100_nm_grains_W_per_m_K": 19, "lattice_thermal_diffusivity_mm2_per_s": 17, "isochoric_heat_capacity_MJ_per_m3_K": 3.25, "heat_carriers": {"median_free_path_nm": 290, "median_speed_km_per_s": 5.1, "median_lifetime_ps": 51, "percent_of_heat_capacity_that_carries_half_the_heat": 0.97}, "frequency_below_which_heat_is_carried_cm-1": {"50%": 149, "90%": 198}, "percent_of_heat_by_frequency_cm-1": {"0 to 50": 9, "50 to 75": 6, "75 to 100": 8, "100 to 125": 14, "125 to 150": 14, "150 to 175": 26, "175 to 200": 14, "200 to 225": 5, "over 225": 3}, "percent_of_heat_by_branch": {"1": 34, "2": 29, "3": 29, "4": 2, "5": 1, "6": 1, "7 to 24": 3}, "modes_that_carry_the_most_heat": [{"branch": 3, "at": "q = (2/11, 1/11, 1/11)", "equivalent_wavevectors": 24, "frequency_cm-1": 162, "speed_km_per_s": 8.4, "lifetime_ps": 53, "percent_of_heat": 7.5}, {"branch": 3, "at": "q = (1/11, 1/11, 1/11)", "equivalent_wavevectors": 8, "frequency_cm-1": 116, "speed_km_per_s": 9.2, "lifetime_ps": 81, "percent_of_heat": 5.6}, {"branch": 3, "at": "q = (2/11, 1/11, 0)", "equivalent_wavevectors": 24, "frequency_cm-1": 150, "speed_km_per_s": 8.3, "lifetime_ps": 36, "percent_of_heat": 5.2}, {"branch": 1, "at": "q = (1/11, 1/11, 0)", "equivalent_wavevectors": 12, "frequency_cm-1": 57, "speed_km_per_s": 5.5, "lifetime_ps": 110, "percent_of_heat": 4.8}, {"branch": 1, "at": "q = (1/11, 0, 0)", "equivalent_wavevectors": 6, "frequency_cm-1": 40, "speed_km_per_s": 5.6, "lifetime_ps": 180, "percent_of_heat": 4.5}, {"branch": 2, "at": "q = (1/11, 0, 0)", "equivalent_wavevectors": 6, "frequency_cm-1": 40, "speed_km_per_s": 5.6, "lifetime_ps": 180, "percent_of_heat": 4.5}, {"branch": 1, "at": "q = (3/11, 2/11, 0)", "equivalent_wavevectors": 24, "frequency_cm-1": 139, "speed_km_per_s": 4.8, "lifetime_ps": 83, "percent_of_heat": 3.7}, {"branch": 1, "at": "q = (3/11, 1/11, 0)", "equivalent_wavevectors": 24, "frequency_cm-1": 122, "speed_km_per_s": 4.8, "lifetime_ps": 78, "percent_of_heat": 3.6}], "heat_capacity_weighted_anharmonic_linewidth_percent_of_frequency": 1.2, "cubic_forces_at_classical_thermal_displacements_percent_of_harmonic": 13, "four_phonon_percent_of_heat_carrying_phonons_scattering": 28, "tunnelling_percent_of_conductivity": 1}, "ground_state": {"method": "r²SCAN", "program": "dft", "energy_above_hull_meV_per_atom": 1, "magnetic_order": "antiferromagnetic"}, "notes_on_the_results": {"notes": ["Its phonons live so long that scattering by electrons, which is left out, may well dominate. So the conductivity may be several times too high, and fall too fast with temperature.", "The conductivity would be 53% higher without four-phonon scattering, and 1% higher in the relaxation-time approximation.", "Our own correction for the longest sound waves, which phono3py's mesh samples poorly, gives 9% of the conductivity.", "A separate calculation of its harmonic spectrum, by frozen waves, found no imaginary mode at its own wavevectors."]}, "run_times": {"this_property": ["Drawing of randomly displaced supercells: 2 s on 4 vCPUs (Intel Xeon).", "r²SCAN single point, 36 runs (spin-polarised): from 33 s (48 atoms, 36 k-points) to 4.3 min (80 atoms, 72 k-points) on 16 vCPUs, summing to 50 min.", "phono3py and FourPhonon, phonon Boltzmann transport with three-phonon scattering and randomly sampled four-phonon processes, after a fit of force constants to given forces (8 atoms, 1,331 three-phonon q-points): 63 s on 16 vCPUs (AMD EPYC).", "Together these used 14 vCPU-hours."]}}